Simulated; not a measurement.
{"formula": "AgGaSiS4", "space_group": "I-4", "property": "lattice thermal conductivity", "of": {"temperature_K": 600}, "method": {"name": "the phonons' Boltzmann equation with three-phonon, four-phonon and isotope scattering, and wave-like tunnelling between branches, on forces from r²SCAN", "program": "The DFT code, phono3py 4.13 and FourPhonon 1.3, with our own scripts for the force constants", "known_error": "In our test of r²SCAN near 300 K on 7 crystals with such strongly damped phonons, it was typically a factor of 1.4 from the measured value, and mostly too low."}, "notes": ["The crystal is taken as perfectly ordered, and any mixing of its elements on one kind of site, as in a solid solution, would usually lower the conductivity, and greatly if their masses differ widely.", "The conductivity is a mean over directions, for the perfect lattice as it is at 0 K, whether or not that survives to this temperature.", "The force constants were fitted to the forces in 206 randomly displaced supercells, with Born charges found by perturbation theory with r²SCAN.", "The strongest bonds set the cubic forces' share, which says little of a loosely held atom.", "The carriers' medians are weighted by the heat that each mode carries, and that of the free path needn't be the product of the other two. These medians follow whichever modes still carry the heat, so more scattering can raise them.", "Branches are counted from the lowest at each wavevector.", "The phonons' mesh has 1,694 wavevectors, and a listed mode's share of the heat is that of all its equivalent wavevectors together. The modes nearest Γ also stand for the longer waves that the mesh misses, so their shares, and those of the lowest frequencies, depend on the mesh. The four-phonon rates are sampled at random, so the lifetime and share of a mode that is scattered mostly that way can be far off.", "Tunnelling between branches is in the conductivity, and is left out of the shares of the heat and of the medians.", "Wavevectors q are in the reciprocal axes of the conventional cell.", "The remaining notes are on the crystal's structure and ground state.", "r²SCAN puts Cu's and Ag's filled d levels too high, so such a compound's gap is typically 0.6 to 1.1 eV too narrow, and can close."], "caution": "Some of these results are doubtful; see the notes after them.", "values": {"conductivity_W_per_m_K": 1.3, "conductivity_by_axis_W_per_m_K": {"a": 1.3, "b": 1.3, "c": 1.3}, "isotopically_pure_conductivity_W_per_m_K": 1.3, "conductivity_in_100_nm_grains_W_per_m_K": 0.94, "conductivity_by_axis_within_one_100_nm_grain_W_per_m_K": {"a": 0.92, "b": 0.92, "c": 0.99}, "frequency_below_which_heat_is_carried_in_100_nm_grains_cm-1": {"50%": 40, "90%": 112}, "percent_of_heat_by_the_lowest_three_branches_in_100_nm_grains": 66, "lattice_thermal_diffusivity_mm2_per_s": 0.73, "isochoric_heat_capacity_MJ_per_m3_K": 1.8, "heat_carriers": {"median_free_path_nm": 30, "median_speed_km_per_s": 2.2, "median_lifetime_ps": 13, "percent_of_heat_capacity_that_carries_half_the_heat": 0.37}, "frequency_below_which_heat_is_carried_cm-1": {"50%": 29, "90%": 102}, "percent_of_heat_by_frequency_cm-1": {"0 to 20": 24, "20 to 40": 41, "40 to 60": 11, "60 to 80": 2, "80 to 100": 11, "100 to 120": 5, "120 to 140": 1, "over 140": 4}, "percent_of_heat_by_branch": {"1": 35, "2": 21, "3": 20, "4": 5, "5": 5, "6": 8, "7 to 21": 5}, "modes_that_carry_the_most_heat": [{"branch": 3, "at": "q = (1/11, 0, 0)", "equivalent_wavevectors": 4, "frequency_cm-1": 22, "speed_km_per_s": 4.1, "lifetime_ps": 34, "percent_of_heat": 6.0}, {"branch": 1, "at": "q = (1/11, 0, 0)", "equivalent_wavevectors": 4, "frequency_cm-1": 11, "speed_km_per_s": 2.3, "lifetime_ps": 110, "percent_of_heat": 5.8}, {"branch": 3, "at": "q = (0, 0, 1/7)", "equivalent_wavevectors": 2, "frequency_cm-1": 21, "speed_km_per_s": 4.1, "lifetime_ps": 59, "percent_of_heat": 4.8}, {"branch": 1, "at": "q = (1/11, 0, 1/7)", "equivalent_wavevectors": 8, "frequency_cm-1": 13, "speed_km_per_s": 1.8, "lifetime_ps": 77, "percent_of_heat": 4.3}, {"branch": 1, "at": "q = (1/11, 1/11, 1/7)", "equivalent_wavevectors": 8, "frequency_cm-1": 17, "speed_km_per_s": 2.0, "lifetime_ps": 52, "percent_of_heat": 3.5}, {"branch": 2, "at": "q = (1/11, 0, 0)", "equivalent_wavevectors": 4, "frequency_cm-1": 14, "speed_km_per_s": 2.6, "lifetime_ps": 49, "percent_of_heat": 3.4}, {"branch": 2, "at": "q = (1/11, 0, 1/7)", "equivalent_wavevectors": 8, "frequency_cm-1": 20, "speed_km_per_s": 2.5, "lifetime_ps": 28, "percent_of_heat": 3.1}, {"branch": 3, "at": "q = (1/11, 0, 1/7)", "equivalent_wavevectors": 8, "frequency_cm-1": 33, "speed_km_per_s": 3.9, "lifetime_ps": 9.4, "percent_of_heat": 2.5}], "heat_capacity_weighted_anharmonic_linewidth_percent_of_frequency": 5.4, "cubic_forces_at_classical_thermal_displacements_percent_of_harmonic": 25, "four_phonon_percent_of_heat_carrying_phonons_scattering": 27, "tunnelling_percent_of_conductivity": 13}, "structure": {"cell": {"a": 5.735, "c": 9.425}, "sites": [["Ag", "2a", 0, 0, 0], ["Ga", "2b", 0, 0, 0.5], ["Si", "2c", 0, 0.5, 0.25], ["S", "8g", 0.2093, 0.253, 0.3617]], "relaxed_in": "r²SCAN", "starting_structure": "a calculated one from the Alexandria database"}, "ground_state": {"method": "r²SCAN", "program": "dft", "energy_above_hull_meV_per_atom": 0, "magnetic_order": "none"}, "notes_on_the_results": {"notes": ["The conductivity would be 34% higher without four-phonon scattering, and unchanged in the relaxation-time approximation.", "Our own correction for the longest sound waves, which phono3py's mesh samples poorly, gives 14% of the conductivity.", "The grains' walls are taken to scatter every phonon. The conductivity in grains includes 0.17 W/(m K) of tunnelling, which was calculated again with the walls' scattering added to the modes' widths. The values by axis within one grain include tunnelling.", "Tunnelling isn't calculated again for the mean values without four-phonon scattering and with one isotope of each element, but is held at 0.17 W/(m K).", "By the fitted force constants, the lowest optical mode at Γ is 64 cm⁻¹, moving the atoms mostly perpendicular to c, with 49% of its kinetic energy on Ag and 38% on S; and the lowest mode of the waves that double the cell, at q = (1/2, 0, 1/2), is 42 cm⁻¹, with 59% of its kinetic energy on Ag, 24% on S and 12% on Ga. A mode can be low because its atoms are heavy, so these shares needn't show which atom is held most loosely.", "At 600 K its phonons are strongly damped. Heat then also shifts their frequencies, which is left out, and can change the value by a third or more.", "A separate calculation of its harmonic spectrum, by frozen waves, found no imaginary mode at its own wavevectors."]}, "run_times": {"this_property": ["Drawing of randomly displaced supercells: 2 s on 4 vCPUs (AMD EPYC).", "r²SCAN single point, 180 runs: from 10 s (21 atoms, 12 k-points) to 30 s (35 atoms, 9 k-points) on 4 vCPUs (AMD EPYC), summing to 53 min.", "r²SCAN single point, 30 runs: from 8 s to 14 s (both of those: 35 atoms, 12 k-points) on 16 vCPUs (AMD EPYC), summing to 5.1 min.", "r²SCAN DFPT permittivity and Born charges with their ground state (7 atoms, 4×4×4 k-mesh, further k-points of its own for the field's response): 19 s on 4 vCPUs (AMD EPYC).", "phono3py and FourPhonon, phonon Boltzmann transport with three-phonon scattering and randomly sampled four-phonon processes, after a fit of force constants to given forces (7 atoms, 1,694 three-phonon q-points): 4.6 min on 16 vCPUs (AMD EPYC).", "Together these used 6.2 vCPU-hours."]}}